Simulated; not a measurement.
{"material": "amorphous Ga₀.₉Ge₀.₁O₁.₅₅ on Si", "family": "amorphous insulators on silicon, germanium and other cubic channels", "design": {"channel": "Si", "host": "Ga", "guest": "Ge", "share": 0.1, "nitrogen": 0}, "what": "one periodic stack of amorphous Ga₀.₉Ge₀.₁O₁.₅₅ and Si(001), with two interfaces", "formula": "Ga48Ge5O98Si88", "method": "A stack is periodic, with two abrupt interfaces on Si(001), and has no native oxide, interlayer, hydrogen or fixed charge. The insulator has just enough extra anions to take the electrons of the faces' cut bonds. The insulator was melted and quenched between the faces by the learned potential PET-MAD, with every mass set to 25 u, under restraints that keep the channel whole, its back bonds free of anions, the anions apart and the film unpolarised. Then r²SCAN relaxed it for up to about eight steps at one k-point, with the channel's inner planes held, and lined up the two sides by the potentials at their atoms. The insulator's edges are medians over 6 cells of the glass alone, which PET-MAD quenched and r²SCAN relaxed. They are from PBE0 with 1/ε∞ of exact exchange, in one snapshot of PET-MAD's zero-point and 300 K vibrations. The channel's edges are HSE06's at r²SCAN's lattice, with the valence edge raised as spin–orbit coupling raises r²SCAN's. The code is our DFT code, but for the channel's lattice and spin–orbit shift and the glass's ε∞, which are VASP's.", "check_against_measurements": {"summary": "This method failed its check, against internal photoemission from one group on 12 channels and photoemission from seven groups on silicon. Between channels, a change in the insulator's conduction edge over the channel's valence edge was 0.68 eV off (root mean square), where 0.5 was allowed and predicting no change gives 0.70. A change of insulator was 0.69 eV off for electrons, against 0.64, and 0.87 for holes, against 0.92. Without silica, both were about twice as far off as predicting no change. Against internal photoemission, the conduction edges of insulators other than silica lay 0.5 eV too low on silicon, on average, and 0.5 eV too high on germanium. Barriers for holes were 0.7 eV too high on average, and Al₂O₃'s and HfO₂'s on silicon 0.9 to 2.3 eV too high. Nine of the alloy channels weren't compared, SiGe among them. The channel's gap, which the barrier for electrons subtracts, is unchecked, as are the density, the permittivity and the bonds.", "properties": {}}, "caveats": ["The potential feels no long-range field, and it sets where the ions near the interface end up, and so the interface's dipole. Melting eight pairs again in r²SCAN moved their mean barriers by up to 0.7 eV, and the standard errors leave that out.", "A stack has a gap if r²SCAN gives it over 0.3 eV at its one k-point. The others are averaged in, and the mean is unsound if they are the majority.", "By our own rule, a cell is partly crystallised if its cations' strongest Bragg peak is over half a perfect crystal's. Glassy ones have 0.15 to 0.4 of it, and some lie between.", "The hybrid's gaps of these glasses can miss those of real films by about 2 eV either way. Silica's is 9.9 eV against a measured 8.9 (Afanas'ev and Stesmans, 2000)."], "this_stack": {"electron_barrier_ev": null, "hole_barrier_ev": null, "r2scan_gap_at_one_k_point_ev": 0.115}, "mean_of_all_stacks": {"electron_barrier_ev": null, "hole_barrier_ev": null, "percent_with_a_gap": 0.0}, "partly_crystallised": false, "strongest_bragg_peak_of_the_cations": 0.206, "mean_atom_of_the_channel_faces": {"bonds_to_insulator_anions": 2.062, "bonds_to_insulator_cations": 0.0, "bonds_along_the_face": 0.0, "share_with_under_four_bonds": 0.0}, "largest_force_left_ev_angstrom": 0.059, "quench_ps": 14.7, "structure_from_learned_potential": {"lattice_angstrom": [[10.88, 0.0, 0.0], [0.0, 10.88, 0.0], [0.0, 0.0, 32.18]], "sites_fractional": [["Si", 0.994, 0.9776, 0.4226], ["Si", 0.2724, 0.2766, 0.424], ["Si", 0.0207, 0.5132, 0.4241], ["Si", 0.2316, 0.7219, 0.4206], ["Si", 0.5275, 0.0237, 0.4227], ["Si", 0.7378, 0.2293, 0.4221], ["Si", 0.4898, 0.4699, 0.4155], ["Si", 0.7763, 0.7799, 0.4269], ["Si", 0.1256, 0.3732, 0.3807], ["Si", 0.3748, 0.1245, 0.3829], ["Si", 0.1283, 0.8693, 0.3796], ["Si", 0.3787, 0.6208, 0.3789], ["Si", 0.6299, 0.3622, 0.3762], ["Si", 0.8825, 0.1214, 0.3814], ["Si", 0.6309, 0.8763, 0.3817], ["Si", 0.8715, 0.6238, 0.3846], ["Si", 0.0011, 0.249, 0.3387], ["Si", 0.2509, 0.0005, 0.3393], ["Si", 0.9968, 0.7457, 0.3389], ["Si", 0.249, 0.4992, 0.3375], ["Si", 0.4962, 0.244, 0.3369], ["Si", 0.753, 0.001, 0.3383], ["Si", 0.5034, 0.7517, 0.3391], ["Si", 0.7507, 0.5015, 0.3391], ["Si", 0.125, 0.125, 0.2958], ["Si", 0.375, 0.375, 0.2958], ["Si", 0.125, 0.625, 0.2958], ["Si", 0.375, 0.875, 0.2958], ["Si", 0.625, 0.125, 0.2958], ["Si", 0.875, 0.375, 0.2958], ["Si", 0.625, 0.625, 0.2958], ["Si", 0.875, 0.875, 0.2958], ["Si", 0.0, 0.0, 0.2536], ["Si", 0.25, 0.25, 0.2536], ["Si", 0.0, 0.5, 0.2536], ["Si", 0.25, 0.75, 0.2536], ["Si", 0.5, 0.0, 0.2536], ["Si", 0.75, 0.25, 0.2536], ["Si", 0.5, 0.5, 0.2536], ["Si", 0.75, 0.75, 0.2536], ["Si", 0.125, 0.375, 0.2113], ["Si", 0.375, 0.125, 0.2113], ["Si", 0.125, 0.875, 0.2113], ["Si", 0.375, 0.625, 0.2113], ["Si", 0.625, 0.375, 0.2113], ["Si", 0.875, 0.125, 0.2113], ["Si", 0.625, 0.875, 0.2113], ["Si", 0.875, 0.625, 0.2113], ["Si", 0.0, 0.25, 0.169], ["Si", 0.25, 0.0, 0.169], ["Si", 0.0, 0.75, 0.169], ["Si", 0.25, 0.5, 0.169], ["Si", 0.5, 0.25, 0.169], ["Si", 0.75, 0.0, 0.169], ["Si", 0.5, 0.75, 0.169], ["Si", 0.75, 0.5, 0.169], ["Si", 0.125, 0.125, 0.1268], ["Si", 0.375, 0.375, 0.1268], ["Si", 0.125, 0.625, 0.1268], ["Si", 0.375, 0.875, 0.1268], ["Si", 0.625, 0.125, 0.1268], ["Si", 0.875, 0.375, 0.1268], ["Si", 0.625, 0.625, 0.1268], ["Si", 0.875, 0.875, 0.1268], ["Si", 0.9995, 0.0047, 0.083], ["Si", 0.2506, 0.2482, 0.086], ["Si", 0.9983, 0.5003, 0.0821], ["Si", 0.2479, 0.7527, 0.0839], ["Si", 0.4984, 0.0026, 0.0832], ["Si", 0.7524, 0.2506, 0.0823], ["Si", 0.4992, 0.5019, 0.0849], ["Si", 0.7491, 0.747, 0.0808], ["Si", 0.1322, 0.3729, 0.0434], ["Si", 0.37, 0.1267, 0.0419], ["Si", 0.1253, 0.8773, 0.0412], ["Si", 0.3712, 0.6255, 0.0425], ["Si", 0.6234, 0.3779, 0.0425], ["Si", 0.8893, 0.1419, 0.0373], ["Si", 0.6341, 0.895, 0.0388], ["Si", 0.8747, 0.6193, 0.0359], ["Si", 0.0431, 0.2424, 0.9933], ["Si", 0.2307, 0.0184, 0.998], ["Si", 0.9857, 0.7721, 0.9976], ["Si", 0.269, 0.4782, 0.0002], ["Si", 0.4764, 0.2745, 0.0025], ["Si", 0.7886, 0.9927, 0.9993], ["Si", 0.4923, 0.7064, 0.9901], ["Si", 0.7172, 0.5154, 0.9945], ["Ga", 0.824, 0.2542, 0.5189], ["Ga", 0.9603, 0.5354, 0.5209], ["O", 0.1221, 0.1411, 0.7136], ["Ga", 0.6956, 0.9981, 0.7946], ["O", 0.6293, 0.5668, 0.6902], ["O", 0.4256, 0.2524, 0.5581], ["Ge", 0.581, 0.2406, 0.5886], ["O", 0.7161, 0.7418, 0.4715], ["Ga", 0.5906, 0.6125, 0.4942], ["Ga", 0.6934, 0.0178, 0.6847], ["Ga", 0.9473, 0.4638, 0.6555], ["O", 0.6095, 0.3046, 0.8806], ["O", 0.2807, 0.9853, 0.8556], ["O", 0.0203, 0.3142, 0.9499], ["O", 0.9059, 0.7828, 0.8648], ["O", 0.3644, 0.9502, 0.544], ["O", 0.7066, 0.2248, 0.6298], ["O", 0.2099, 0.2439, 0.4696], ["Ga", 0.8569, 0.8208, 0.7188], ["Ga", 0.3562, 0.1, 0.5738], ["Ga", 0.5176, 0.1953, 0.9085], ["O", 0.3556, 0.5411, 0.734], ["Ga", 0.7007, 0.0233, 0.5797], ["Ga", 0.9074, 0.8486, 0.8085], ["O", 0.8144, 0.5412, 0.6215], ["O", 0.6335, 0.126, 0.4324], ["Ge", 0.1161, 0.1435, 0.4975], ["Ga", 0.0227, 0.7098, 0.8987], ["O", 0.6702, 0.9051, 0.5384], ["Ga", 0.2752, 0.1804, 0.8453], ["Ga", 0.2112, 0.8528, 0.8301], ["Ga", 0.3626, 0.6481, 0.7791], ["O", 0.4916, 0.3062, 0.6392], ["Ga", 0.4178, 0.4223, 0.5573], ["Ga", 0.2203, 0.5352, 0.6973], ["O", 0.3085, 0.5563, 0.822], ["O", 0.1272, 0.1638, 0.8225], ["O", 0.9727, 0.166, 0.5229], ["Ga", 0.7362, 0.4838, 0.5741], ["O", 0.7443, 0.5671, 0.8638], ["O", 0.7623, 0.4648, 0.7823], ["Ga", 0.6098, 0.9161, 0.9373], ["Ga", 0.5312, 0.8392, 0.6358], ["O", 0.4196, 0.6993, 0.947], ["Ge", 0.7688, 0.7012, 0.6291], ["Ga", 0.1789, 0.0559, 0.6666], ["Ga", 0.7387, 0.7406, 0.8663], ["O", 0.3325, 0.6265, 0.6617], ["O", 0.0511, 0.0656, 0.631], ["O", 0.013, 0.5437, 0.8063], ["O", 0.1314, 0.1234, 0.9827], ["O", 0.999, 0.4681, 0.4713], ["O", 0.1251, 0.6625, 0.7279], ["O", 0.5268, 0.9769, 0.777], ["Ga", 0.5093, 0.1399, 0.757], ["O", 0.4911, 0.7422, 0.5082], ["O", 0.655, 0.168, 0.7886], ["O", 0.3422, 0.1812, 0.8998], ["Ga", 0.9519, 0.0767, 0.735], ["O", 0.1423, 0.3644, 0.764], ["O", 0.8896, 0.3234, 0.8298], ["O", 0.1622, 0.7219, 0.8643], ["O", 0.6985, 0.6102, 0.5379], ["O", 0.2759, 0.6765, 0.5583], ["O", 0.2093, 0.415, 0.875], ["Ga", 0.1061, 0.4326, 0.9226], ["Ga", 0.1471, 0.5545, 0.8446], ["O", 0.9001, 0.5051, 0.7106], ["Ga", 0.3224, 0.3083, 0.6379], ["O", 0.2281, 0.9081, 0.6945], ["O", 0.1982, 0.5222, 0.959], ["O", 0.8558, 0.7356, 0.6715], ["O", 0.7936, 0.2825, 0.4643], ["O", 0.6927, 0.1857, 0.5474], ["Ga", 0.3777, 0.4267, 0.8546], ["O", 0.5218, 0.6871, 0.7628], ["O", 0.254, 0.3554, 0.6882], ["O", 0.8848, 0.8821, 0.4378], ["O", 0.6133, 0.704, 0.6163], ["O", 0.0375, 0.7415, 0.9521], ["O", 0.5131, 0.0149, 0.905], ["Ga", 0.142, 0.8366, 0.7426], ["O", 0.4884, 0.5258, 0.8863], ["O", 0.4275, 0.5148, 0.5112], ["O", 0.3908, 0.2869, 0.8246], ["O", 0.3535, 0.1789, 0.745], ["O", 0.7303, 0.0172, 0.9536], ["O", 0.0798, 0.0287, 0.4609], ["Ga", 0.7736, 0.2897, 0.7786], ["O", 0.2707, 0.7532, 0.4675], ["O", 0.0117, 0.5397, 0.8882], ["O", 0.1058, 0.5255, 0.6532], ["O", 0.5888, 0.5289, 0.4469], ["Ga", 0.3415, 0.6618, 0.5074], ["O", 0.0739, 0.8725, 0.7968], ["O", 0.617, 0.6269, 0.9911], ["O", 0.8623, 0.9997, 0.7823], ["O", 0.6711, 0.9381, 0.6351], ["Ga", 0.0316, 0.2797, 0.8003], ["O", 0.2866, 0.8014, 0.7792], ["Ge", 0.2221, 0.2607, 0.7332], ["O", 0.9984, 0.9158, 0.7184], ["O", 0.5328, 0.0793, 0.591], ["O", 0.5407, 0.2095, 0.9638], ["Ga", 0.2749, 0.7862, 0.6588], ["O", 0.2902, 0.1407, 0.6291], ["O", 0.3781, 0.3801, 0.9862], ["Ga", 0.8635, 0.4899, 0.8319], ["Ga", 0.5087, 0.9069, 0.5152], ["Ga", 0.9863, 0.5925, 0.7515], ["Ga", 0.0117, 0.7458, 0.5711], ["O", 0.4814, 0.8016, 0.6909], ["Ga", 0.0337, 0.0463, 0.5741], ["Ga", 0.6466, 0.4568, 0.8993], ["O", 0.5895, 0.4046, 0.5739], ["O", 0.1246, 0.6195, 0.4253], ["Ga", 0.2588, 0.8399, 0.5732], ["O", 0.8808, 0.7236, 0.7652], ["O", 0.1526, 0.7511, 0.6181], ["Ga", 0.478, 0.6222, 0.7019], ["O", 0.6882, 0.3302, 0.722], ["O", 0.6272, 0.7698, 0.9074], ["O", 0.9332, 0.7069, 0.5169], ["O", 0.7341, 0.4675, 0.9475], ["O", 0.3825, 0.376, 0.4338], ["O", 0.9584, 0.3128, 0.6354], ["Ga", 0.1909, 0.5771, 0.604], ["O", 0.5515, 0.8512, 0.993], ["O", 0.8645, 0.0608, 0.5895], ["Ga", 0.8915, 0.1635, 0.6371], ["O", 0.3708, 0.8677, 0.6194], ["O", 0.7034, 0.8963, 0.7259], ["O", 0.2871, 0.952, 0.9571], ["O", 0.2955, 0.4359, 0.5978], ["Ge", 0.4502, 0.6998, 0.8918], ["O", 0.9226, 0.2296, 0.7575], ["O", 0.7233, 0.8498, 0.822], ["O", 0.8437, 0.092, 0.6878], ["O", 0.881, 0.8775, 0.991], ["Ga", 0.7311, 0.4951, 0.7264], ["Ga", 0.7747, 0.7648, 0.5293], ["Ga", 0.3398, 0.0101, 0.9085], ["O", 0.1844, 0.1165, 0.5469], ["Ga", 0.6141, 0.268, 0.6767], ["O", 0.4762, 0.9792, 0.4665], ["O", 0.8469, 0.7777, 0.5869], ["O", 0.0507, 0.5746, 0.5689], ["Ga", 0.543, 0.8419, 0.7436], ["O", 0.8549, 0.4106, 0.5414], ["O", 0.5663, 0.1175, 0.7013], ["O", 0.0941, 0.8916, 0.5572]]}, "structure_after_r2scan": {"lattice_angstrom": [[10.88, 0.0, 0.0], [0.0, 10.88, 0.0], [0.0, 0.0, 32.18]], "sites_fractional": [["Si", 0.9908, 0.9786, 0.4231], ["Si", 0.2713, 0.2785, 0.4241], ["Si", 0.0213, 0.5165, 0.4247], ["Si", 0.2306, 0.7233, 0.4214], ["Si", 0.5258, 0.0271, 0.4227], ["Si", 0.7362, 0.2285, 0.4224], ["Si", 0.4883, 0.4691, 0.4168], ["Si", 0.7751, 0.7833, 0.4261], ["Si", 0.1248, 0.3756, 0.3814], ["Si", 0.3732, 0.1263, 0.3832], ["Si", 0.1273, 0.8701, 0.3808], ["Si", 0.3783, 0.6218, 0.3805], ["Si", 0.6291, 0.3635, 0.3772], ["Si", 0.8817, 0.1229, 0.382], ["Si", 0.6285, 0.8785, 0.382], ["Si", 0.8718, 0.6255, 0.3855], ["Si", 0.0015, 0.2497, 0.3388], ["Si", 0.2503, 0.0004, 0.3394], ["Si", 0.9972, 0.7466, 0.3392], ["Si", 0.2498, 0.5001, 0.3379], ["Si", 0.4966, 0.245, 0.3371], ["Si", 0.7529, 0.0014, 0.3384], ["Si", 0.5025, 0.7513, 0.3392], ["Si", 0.7509, 0.5016, 0.3393], ["Si", 0.125, 0.125, 0.2958], ["Si", 0.375, 0.375, 0.2958], ["Si", 0.125, 0.625, 0.2958], ["Si", 0.375, 0.875, 0.2958], ["Si", 0.625, 0.125, 0.2958], ["Si", 0.875, 0.375, 0.2958], ["Si", 0.625, 0.625, 0.2958], ["Si", 0.875, 0.875, 0.2958], ["Si", 0.0, 0.0, 0.2536], ["Si", 0.25, 0.25, 0.2536], ["Si", 0.0, 0.5, 0.2536], ["Si", 0.25, 0.75, 0.2536], ["Si", 0.5, 0.0, 0.2536], ["Si", 0.75, 0.25, 0.2536], ["Si", 0.5, 0.5, 0.2536], ["Si", 0.75, 0.75, 0.2536], ["Si", 0.125, 0.375, 0.2113], ["Si", 0.375, 0.125, 0.2113], ["Si", 0.125, 0.875, 0.2113], ["Si", 0.375, 0.625, 0.2113], ["Si", 0.625, 0.375, 0.2113], ["Si", 0.875, 0.125, 0.2113], ["Si", 0.625, 0.875, 0.2113], ["Si", 0.875, 0.625, 0.2113], ["Si", 0.0, 0.25, 0.169], ["Si", 0.25, 0.0, 0.169], ["Si", 0.0, 0.75, 0.169], ["Si", 0.25, 0.5, 0.169], ["Si", 0.5, 0.25, 0.169], ["Si", 0.75, 0.0, 0.169], ["Si", 0.5, 0.75, 0.169], ["Si", 0.75, 0.5, 0.169], ["Si", 0.125, 0.125, 0.1268], ["Si", 0.375, 0.375, 0.1268], ["Si", 0.125, 0.625, 0.1268], ["Si", 0.375, 0.875, 0.1268], ["Si", 0.625, 0.125, 0.1268], ["Si", 0.875, 0.375, 0.1268], ["Si", 0.625, 0.625, 0.1268], ["Si", 0.875, 0.875, 0.1268], ["Si", 0.9985, 0.0052, 0.0832], ["Si", 0.2499, 0.2483, 0.0864], ["Si", 0.9974, 0.5004, 0.0826], ["Si", 0.2473, 0.7532, 0.0843], ["Si", 0.4976, 0.0021, 0.084], ["Si", 0.7521, 0.2511, 0.0829], ["Si", 0.499, 0.5024, 0.0853], ["Si", 0.748, 0.746, 0.0812], ["Si", 0.1311, 0.3739, 0.0441], ["Si", 0.3695, 0.1255, 0.0427], ["Si", 0.1233, 0.876, 0.0418], ["Si", 0.3704, 0.6261, 0.0433], ["Si", 0.6226, 0.3774, 0.0432], ["Si", 0.8873, 0.1427, 0.0375], ["Si", 0.6339, 0.8944, 0.0408], ["Si", 0.8722, 0.6185, 0.0362], ["Si", 0.0413, 0.2423, 0.9955], ["Si", 0.228, 0.0189, 0.0003], ["Si", 0.9826, 0.7713, 0.9991], ["Si", 0.2692, 0.4774, 0.0018], ["Si", 0.4751, 0.2741, 0.0044], ["Si", 0.7869, 0.991, 0.0009], ["Si", 0.4899, 0.7064, 0.9909], ["Si", 0.7146, 0.5145, 0.9958], ["Ga", 0.8219, 0.26, 0.5192], ["Ga", 0.9574, 0.5404, 0.5202], ["O", 0.1226, 0.1443, 0.7156], ["Ga", 0.6946, 0.0054, 0.798], ["O", 0.6278, 0.5766, 0.694], ["O", 0.4213, 0.2603, 0.5614], ["Ge", 0.5784, 0.2482, 0.5909], ["O", 0.7123, 0.7461, 0.4716], ["Ga", 0.5911, 0.6228, 0.493], ["Ga", 0.6913, 0.0216, 0.6855], ["Ga", 0.9422, 0.4732, 0.6564], ["O", 0.5976, 0.3093, 0.882], ["O", 0.2765, 0.9859, 0.8579], ["O", 0.0183, 0.3133, 0.9514], ["O", 0.9048, 0.7798, 0.8655], ["O", 0.3645, 0.9555, 0.5457], ["O", 0.703, 0.2312, 0.6327], ["O", 0.2085, 0.2453, 0.4704], ["Ga", 0.855, 0.8225, 0.7192], ["Ga", 0.3524, 0.1067, 0.5741], ["Ga", 0.5133, 0.1958, 0.9109], ["O", 0.3533, 0.5499, 0.7355], ["Ga", 0.6956, 0.0299, 0.5796], ["Ga", 0.9047, 0.8517, 0.8097], ["O", 0.8096, 0.5475, 0.6224], ["O", 0.6327, 0.1263, 0.4351], ["Ge", 0.1136, 0.1462, 0.4978], ["Ga", 0.0214, 0.7079, 0.9], ["O", 0.6662, 0.9114, 0.5388], ["Ga", 0.2715, 0.1809, 0.8483], ["Ga", 0.2089, 0.8538, 0.832], ["Ga", 0.364, 0.652, 0.7814], ["O", 0.4881, 0.3112, 0.6424], ["Ga", 0.4145, 0.4294, 0.5583], ["Ga", 0.2181, 0.542, 0.6982], ["O", 0.3116, 0.5562, 0.8236], ["O", 0.1226, 0.1651, 0.8264], ["O", 0.9716, 0.1712, 0.5257], ["Ga", 0.7327, 0.4908, 0.5739], ["O", 0.7438, 0.5682, 0.8662], ["O", 0.766, 0.4708, 0.785], ["Ga", 0.6059, 0.9171, 0.9395], ["Ga", 0.5252, 0.8463, 0.6372], ["O", 0.4165, 0.7099, 0.9474], ["Ge", 0.7648, 0.7077, 0.6295], ["Ga", 0.1755, 0.062, 0.6673], ["Ga", 0.7371, 0.7421, 0.8677], ["O", 0.3301, 0.6344, 0.6637], ["O", 0.0479, 0.0758, 0.6318], ["O", 0.0143, 0.547, 0.8078], ["O", 0.1305, 0.1243, 0.9845], ["O", 0.9922, 0.4674, 0.4717], ["O", 0.1209, 0.6661, 0.7296], ["O", 0.5292, 0.9823, 0.7789], ["Ga", 0.5094, 0.1458, 0.7596], ["O", 0.4882, 0.7452, 0.511], ["O", 0.654, 0.175, 0.7921], ["O", 0.3373, 0.1813, 0.9027], ["Ga", 0.9472, 0.0806, 0.7362], ["O", 0.142, 0.3637, 0.7668], ["O", 0.8897, 0.3266, 0.8321], ["O", 0.1613, 0.7216, 0.8658], ["O", 0.6932, 0.6185, 0.5391], ["O", 0.2687, 0.6837, 0.5583], ["O", 0.2115, 0.4174, 0.8773], ["Ga", 0.1057, 0.4312, 0.9248], ["Ga", 0.1498, 0.554, 0.846], ["O", 0.8963, 0.5104, 0.7123], ["Ga", 0.3194, 0.3144, 0.6389], ["O", 0.2219, 0.912, 0.6954], ["O", 0.1982, 0.522, 0.9602], ["O", 0.856, 0.7416, 0.6713], ["O", 0.7931, 0.2823, 0.4649], ["O", 0.6917, 0.1951, 0.55], ["Ga", 0.3805, 0.4267, 0.8571], ["O", 0.5214, 0.6948, 0.7655], ["O", 0.2534, 0.3617, 0.6901], ["O", 0.8816, 0.8847, 0.4398], ["O", 0.6078, 0.7091, 0.6197], ["O", 0.0343, 0.7363, 0.9535], ["O", 0.509, 0.0157, 0.9071], ["Ga", 0.1394, 0.8399, 0.7443], ["O", 0.4882, 0.5299, 0.8887], ["O", 0.417, 0.5181, 0.5123], ["O", 0.3875, 0.2859, 0.8272], ["O", 0.3544, 0.1857, 0.7472], ["O", 0.7269, 0.0173, 0.9553], ["O", 0.0708, 0.0291, 0.4635], ["Ga", 0.7729, 0.2961, 0.7813], ["O", 0.2747, 0.7633, 0.4677], ["O", 0.01, 0.5373, 0.8888], ["O", 0.1026, 0.5305, 0.6544], ["O", 0.5861, 0.5221, 0.4504], ["Ga", 0.3373, 0.6658, 0.5073], ["O", 0.0717, 0.8748, 0.7988], ["O", 0.612, 0.623, 0.9885], ["O", 0.8596, 0.0047, 0.7844], ["O", 0.6652, 0.9443, 0.636], ["Ga", 0.03, 0.2794, 0.8023], ["O", 0.2834, 0.8031, 0.7811], ["Ge", 0.2222, 0.2648, 0.7345], ["O", 0.9948, 0.9197, 0.721], ["O", 0.5297, 0.0872, 0.5927], ["O", 0.5411, 0.2102, 0.9655], ["Ga", 0.2659, 0.791, 0.659], ["O", 0.2879, 0.1462, 0.6304], ["O", 0.3775, 0.3794, 0.9875], ["Ga", 0.8688, 0.4936, 0.8361], ["Ga", 0.5049, 0.9106, 0.5142], ["Ga", 0.9828, 0.5953, 0.7535], ["Ga", 0.0062, 0.7518, 0.571], ["O", 0.479, 0.81, 0.693], ["Ga", 0.0285, 0.0564, 0.5746], ["Ga", 0.645, 0.4576, 0.902], ["O", 0.5851, 0.4129, 0.577], ["O", 0.127, 0.6199, 0.4322], ["Ga", 0.255, 0.8467, 0.5729], ["O", 0.8783, 0.7279, 0.7664], ["O", 0.1465, 0.7531, 0.6191], ["Ga", 0.4745, 0.631, 0.7027], ["O", 0.6817, 0.337, 0.7255], ["O", 0.6239, 0.7725, 0.908], ["O", 0.9295, 0.7124, 0.5176], ["O", 0.7369, 0.4628, 0.949], ["O", 0.3813, 0.3762, 0.4359], ["O", 0.9523, 0.3192, 0.6395], ["Ga", 0.1842, 0.5818, 0.6036], ["O", 0.5516, 0.8499, 0.9945], ["O", 0.859, 0.0636, 0.5919], ["Ga", 0.8858, 0.17, 0.6382], ["O", 0.3646, 0.8717, 0.6207], ["O", 0.7029, 0.8985, 0.7262], ["O", 0.2835, 0.9513, 0.9592], ["O", 0.293, 0.4437, 0.5999], ["Ge", 0.451, 0.7032, 0.8927], ["O", 0.9202, 0.2328, 0.7595], ["O", 0.7228, 0.8556, 0.8245], ["O", 0.8411, 0.0966, 0.6893], ["O", 0.8794, 0.877, 0.9908], ["Ga", 0.7284, 0.5009, 0.7295], ["Ga", 0.7707, 0.7714, 0.5287], ["Ga", 0.3362, 0.0102, 0.911], ["O", 0.1832, 0.1214, 0.5478], ["Ga", 0.611, 0.2736, 0.6794], ["O", 0.4693, 0.9841, 0.4666], ["O", 0.8417, 0.7833, 0.5874], ["O", 0.044, 0.5796, 0.5696], ["Ga", 0.5446, 0.8474, 0.7452], ["O", 0.8518, 0.4162, 0.5423], ["O", 0.568, 0.1225, 0.7044], ["O", 0.0891, 0.8988, 0.5597]]}, "definitions": "The barrier for holes is the channel's valence edge less the insulator's, and that for electrons is the insulator's conduction edge less the channel's. By our own rule, the glass's valence edge passes over one filled level for every 20 anions, which in oxides usually puts it 0.2 to 0.7 eV under the highest, and with nitrogen can put it further. Its conduction edge passes over up to as many empty levels that are spread over fewer than ten atoms.", "notes_on_the_results": {"why_null": "Most of this design's stacks have no gap, so charge can cross their interfaces and pin the line-up. The mean barriers are left null, as are those of each stack with no gap."}, "run_times": ["r²SCAN and HSE06 on the channel's crystal in our DFT code (8 atoms): 26 s on 16 vCPUs (Intel Xeon).", "melt, quench and vibrations of the glass with PET-MAD, 6 runs (125 atoms): 2,273 to 2,785 s each on 4 vCPUs (AMD EPYC).", "r²SCAN relaxation of the glass in our DFT code, 6 runs (125 atoms): 166 to 715 s each on 16 vCPUs (AMD EPYC, Intel Xeon).", "levels of the glass in our DFT code, once with HSE06 and twice with dielectric-dependent PBE0, 6 runs (125 atoms): 466 to 1,133 s each on 16 vCPUs (AMD EPYC, Intel Xeon).", "melt and quench of the insulator on the channel with PET-MAD, 10 runs (239 atoms): 616 to 1,531 s each on 16 vCPUs (AMD EPYC, Intel Xeon).", "r²SCAN relaxation of the stack in our DFT code, 10 runs (239 atoms): 139 to 289 s each on 16 vCPUs (AMD EPYC, Intel Xeon)."]}